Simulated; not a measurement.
{"formula": "Li2CeCoH8", "space_group": "P-3m1", "property": "effective masses", "method": {"name": "r²SCAN without spin–orbit coupling or phonons, as the bare bands' conductivity masses, averaged over each edge's carriers at 300 K", "program": "The DFT code and BoltzTraP2 26.3.1", "known_error": "We have no test on magnets or on bands as narrow as its holes', whose masses depend strongly on the functional, and whose real carriers often hop as small polarons."}, "notes": ["A carrier's mass is the harmonic mean over directions.", "The distance to the next band is the least at one k-point, among the states within 0.1 eV of the edge.", "A density-of-states mass is that of one band with both spins which would hold as many carriers.", "The moments are held in their order, which a real crystal may have lost at 300 K. Another order, even of nearly the same energy, can halve or double a heavy mass.", "Values are capped at 50 mₑ. A heavier mass is only rough, and the interpolation's noise can make it far too light.", "The remaining notes are on the crystal's structure and ground state.", "r²SCAN leaves the 4f electron of trivalent Ce at the Fermi level, which can make an insulator a metal. A partly filled 4f shell has several states in r²SCAN, and a calculation can end in one that is up to 0.1 eV per atom above the lowest.", "Beside the open 4f shell of trivalent Ce, Eu or Yb, the gap in r²SCAN usually opens at the 4f levels, and was 4 to 8 times too narrow in our tests on five oxides.", "r²SCAN can choose the wrong magnetic order, or give one to a crystal that really has none."], "caution": "Some of these results are doubtful; see the notes after them.", "values": {"electron_mass_mₑ": 0.79, "electron_masses_by_direction_mₑ": {"in the ab plane": 0.93, "along c": 0.6}, "electron_density_of_states_mass_mₑ": 1.1, "effective_density_of_conduction_states_at_300_K_per_cm3": 3.1e+19, "conduction_bottom_at": "M", "distance_to_the_next_conduction_band_of_its_spin_eV": 0.3, "distance_to_the_conduction_bottom_of_the_other_spin_eV": 0.05, "hole_mass_mₑ": 31, "hole_masses_by_direction_mₑ": {"in the ab plane": "over 50", "along c": 17}, "hole_density_of_states_mass_mₑ": 22, "effective_density_of_valence_states_at_300_K_per_cm3": 2.6e+21, "valence_top_at": "H", "distance_to_the_next_valence_band_of_its_spin_eV": 1.56, "distance_to_the_valence_top_of_the_other_spin_eV": 1.47}, "structure": {"cell": {"a": 4.374, "c": 6.072}, "sites": [["Li", "2d", "1/3", "2/3", 0.3943], ["Ce", "1a", 0, 0, 0], ["Co", "1b", 0, 0, 0.5], ["H", "2d", "1/3", "2/3", 0.0621], ["H", "6i", 0.1613, 0.8387, 0.648]], "relaxed_in": "r²SCAN", "starting_structure": "a calculated one from the Alexandria database"}, "ground_state": {"method": "r²SCAN", "program": "dft", "energy_above_hull_meV_per_atom": 0, "magnetic_order": "ferromagnetic", "kind_of_order_is_decided_in_this_method": false}, "notes_on_the_results": {"notes": ["Holes, whose edge lies at H: 54 mₑ in the ab plane and 16.9 along c, with a harmonic mean of 31.3. Their density-of-states mass, that of one band with both spins which would hold as many carriers as all their valleys do, is 22.0 mₑ. At the edge's own wavevector, the next band of its spin lies 1.80 eV lower. Among the states within 0.1 eV of the edge, that vertical distance falls to about 1.56 eV. The other spin's edge lies about 1.47 eV lower.", "HSE06 puts the valence top at A, so the holes' masses may differ from these.", "The gap of these bands, 0.49 eV, is well under HSE06's, 2.34, so their edges may be other states than the real ones, or have other shapes.", "The conduction band may be cerium's 4f, which r²SCAN misplaces.", "The remaining notes are on the crystal's structure and ground state.", "The magnetic order is undecided, since the lowest states are too close to rank with confidence.", "The magnetic order is in doubt, since the runs that ranked the orders may have filled the orbitals differently."]}, "run_times": {"this_property": ["r²SCAN single point with band energies, 5 runs (12 atoms, 972 k-points, spin-polarised): from 26 s (bands at 80 k-points) to 35 s (bands at 320 k-points) on 16 vCPUs (Intel Xeon), summing to 2.6 min.", "BoltzTraP2, band interpolation and Boltzmann transport (12 atoms, 5 bands, 326 irreducible k-points): 9 s on 4 vCPUs (AMD EPYC).", "Together these used 42 vCPU-minutes."]}}